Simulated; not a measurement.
{"formula": "Tl3DyBi2Se6", "space_group": "C2/m", "property": "refractive index and optical absorption", "method": {"name": "r²SCAN+rVV10 by independent particles, moved to HSE06's gap, without excitons, local fields, phonons or spin–orbit coupling", "program": "Our DFT code (and our DFT code for the ground state's spin–orbit coupling)", "known_error": "In our test on PbTe, whose gap spin–orbit coupling nearly closes, this method falsely made it a solar cell of 28% efficiency."}, "notes": ["Coordinates of k are in the reciprocal axes of the conventional cell.", "The remaining notes are on the crystal's structure and ground state.", "Dy is calculated as trivalent, with its 4f electrons held in the core, so their moment and levels are left out. Its PAW file is pslibrary's, regenerated with an added f projector that was set by agreement with VASP.", "The ground state's two gaps alone don't show whether spin–orbit coupling has inverted the bands.", "Without spin–orbit coupling, the gap in r²SCAN+rVV10 of a compound of Pb, Bi or Po can be far wider than the real one, as it is in PbTe and Bi₂Te₃.", "With spin–orbit coupling a gap in r²SCAN+rVV10 is usually too narrow, unless the bands are inverted, so it needn't be nearer the real one than the gap without."], "caution": "Some of these results are doubtful; see the notes after them.", "structure": {"cell": {"a": 7.298, "b": 12.644, "c": 7.968, "beta": 107.76}, "sites": [["Tl", "2a", 0, 0, 0], ["Tl", "4g", 0, 0.3325, 0], ["Dy", "2d", 0, 0.5, 0.5], ["Bi", "4h", 0, 0.1664, 0.5], ["Se", "4i", 0.2452, 0, 0.7131], ["Se", "8j", 0.2336, 0.3371, 0.7131]], "relaxed_in": "r²SCAN+rVV10", "starting_structure": "a calculated one from the Alexandria database"}, "values": {"refractive_index_at_long_wavelengths": 3.47, "electronic_permittivity": 12.0, "refractive_index_at_589_nm": 4.55, "refractive_index_at_589_nm_by_polarisation": {"along b": 4.46, "nearly perpendicular to the bc plane": 4.49, "at 3° from c": 4.69}, "birefringence_at_long_wavelengths": 0.072, "birefringence_at_589_nm": 0.222, "abbe_number": null, "onset_of_direct_absorption_at_1_per_μm_eV": 1.87, "onset_above_band_gap_eV": 0.67, "onset_of_direct_absorption_at_10_per_μm_eV": 2.22, "direct_absorption_at_589_nm_per_μm": 7.5, "efficiency_of_an_ideal_solar_cell_0.5_μm_thick_by_direct_absorption_percent": 14.6}, "ground_state": {"method": "r²SCAN+rVV10", "program": "Our DFT code, and our DFT code for spin–orbit coupling", "energy_above_hull_meV_per_atom": 3, "magnetic_order_without_4f_moments": "none"}, "notes_on_the_results": {"notes": ["Spin–orbit coupling takes much of r²SCAN+rVV10's gap, so this spectrum, which lacks it, may be far from the real one.", "Every transition is moved up by 0.24 eV, which makes the least direct gap 1.62 eV, as in HSE06. The band gap in HSE06 is 1.19 eV, and without phonons nothing is absorbed between the two.", "The transition across r²SCAN+rVV10's least direct gap, at the zone-boundary point k = (0, 1, 0), is forbidden or nearly so: its Kane energy 2|p|²/m is under 0.01 eV. The first transition at that point whose mean Kane energy is 1 eV or more lies 0.26 eV higher.", "Some polarisation reaches 1 per μm at 1.84 eV, and at 1.94 eV all of them do, a spread of 0.11 eV. The first polarisation lies at 50° from c and the last along b, 90° apart.", "Up to 9 eV, the mean ε₂, smoothed by 0.1 eV, has a peak of 27 at 3.3 eV.", "Light of 589 nm lies above the direct gap, so the index there is the real part of a complex one, which we haven't tested and which can change fast with the wavelength. The mean index rises by 0.7886 from 656 to 486 nm, for an Abbe number of 4.5, which doesn't count, since the crystal absorbs at or near those wavelengths.", "The mean indices, the absorption, its onsets and the efficiency are from n and k averaged over the three principal polarisations, whose permittivities are the eigenvalues of the complex tensor. The electronic permittivity is the mean of those eigenvalues in the static limit, and so needn't be the mean index squared. At 589 nm the three polarisations have indices of 4.46, 4.50 and 4.68, and coefficients 4πk/λ of 6.6, 6.1 and 10 per μm. The onsets that are given for single polarisations are for linear ones, which needn't be these. Where the polarisations differ much, a real film or powder can be far from their mean, depending on its grains' size and orientation.", "Sunlight (AM1.5G) offers 40.2 mA/cm² above the band gap of 1.19 eV, of which a film 500 nm thick on a mirror, with no reflection at its front, absorbs 18.1 by direct transitions. With only the radiative loss of a perfect absorber with that gap, a film's efficiency would be 14.6%. With so indirect a gap a real film also absorbs with a phonon's help, as silicon does, and could be far more efficient.", "With Tl and Bi, spin–orbit coupling could lower the edge by anything from almost nothing to about 1.2 eV, and no value from this spectrum is corrected for that. If p, d or f levels of Tl and Bi form a band edge, spin–orbit coupling mixes them, which can brighten a weak or forbidden transition, though not one that parity forbids, and can shrink the spread between polarisations. The 4f electrons of Dy are held in the core, so every transition from or to them is missing, and the real crystal can absorb light below these onsets.", "Spin–orbit coupling, which is left out, may take much of so narrow a gap or invert it, which would make this spectrum's edge false.", "The onsets share the error of HSE06's gap. We have no test on a narrow gap among heavy atoms with 4f electrons in the core, and in our tests on 56 compounds of Tl, Pb or Bi, HSE06 without spin–orbit coupling missed the measured gap by 0.5 eV on average, and was usually too wide.", "The remaining notes are on the crystal's structure and ground state.", "The earlier builds can't add it with PAW files that hold 4f electrons in the core. The two runs' gaps are 0.54 eV with the coupling and 0.96 eV without it."]}, "run_times": {"this_property": ["Our DFT code, HSE06 single point with band energies (12 atoms, 45 k-points, bands at 6 k-points): 2.5 min on 16 vCPUs (AMD EPYC).", "Our DFT code, r²SCAN+rVV10 single point with independent-particle optics (12 atoms, 48 k-points, 155 bands, k·p interpolation between the k-points): 3.3 min on 4 vCPUs (Intel Xeon).", "Our DFT code, r²SCAN+rVV10 single point with independent-particle optics (12 atoms, 48 k-points, 1 k-point for the optics, 25 empty bands): 78 s on 4 vCPUs (Intel Xeon).", "Together these used 58 vCPU-minutes."]}}